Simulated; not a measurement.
{"formula": "Sr6CuRu2O12", "space_group": "C2/m", "property": "relaxed structure and formation energy", "method": {"name": "r²SCAN+U (U = 3 eV on Cu)", "program": "dft", "known_error": "On oxides, oxysalts and halides of mono- and divalent Cu in our tests, each left out of the fit of its elements' energies, it missed measured formation enthalpies by 0.02 eV per atom on average. Its competing phases and elements may have used one too. Put on one zero, their energies agreed within 0.13 meV per atom in nine of ten, but about one magnetic run in fifty ended in another state."}, "notes": ["A learned potential took the relaxation's first steps, and DFT finished it. No distortion of lower symmetry was looked for, except any that an order of spins or orbitals brings, so the crystal may be unstable against one.", "The hull is built from a list of measured and predicted phases of these elements, in the same method. Most of those were relaxed by a learned potential and then loosely by DFT, which in a few left the potential's cell as it was.", "The energies of the metals with a U, and of O₂, F₂ and Cl₂, each have a shift that is fitted to measured formation enthalpies.", "A label such as Sr1 counts that element's sites, in the structure's order.", "The formation energy is relative to fcc Sr (ferromagnetic in r²SCAN, unlike the real metal; the moments lower it by about 8 meV per atom), Cu's fitted energy, hcp Ru and O₂'s fitted energy.", "Our list of phases has no other structure of this formula, so none was compared.", "The calculation leaves out spin–orbit coupling, which is strong on Ru, and can change or remove the moments, and with them the order and any gap.", "r²SCAN+U can choose the wrong magnetic order, or give one to a crystal that really has none.", "Where Cu is beyond divalent, the gap and the moments can be false: r²SCAN with a U gave both to LaCuO₃, whose films are paramagnetic metals (Wang et al., arXiv:2504.07369, 2025)."], "caution": "Some of these results are doubtful; see the notes after them.", "values": {"formation_energy_eV_per_atom": -2.406, "energy_above_hull_meV_per_atom": 0, "band_gap_eV": 1.51, "density_g_per_cm3": 5.63, "volume_Å3_per_atom": 13.82, "magnetic_order": "antiferromagnetic", "kind_of_order_is_decided_in_this_method": true, "net_moment_μB_per_formula_unit": 0.0, "dimensions_of_bonding": 3, "is_polar": false, "nearest_neighbours_Å": {"Ru–O": 1.88, "Cu–O": 2.0, "Sr–O": 2.41}, "neighbours": {"Sr1, Sr2 and Sr3": "9 O at 2.41 to 2.88 Å", "Cu": "6 O (2 at 2.00 and 4 at 2.07 Å) [CuO₆ octahedron]", "Ru": "6 O at 1.88 to 2.00 Å [RuO₆ octahedron]", "O1": "2 Ru at 1.96 Å (180° apart) and 4 Sr (2 at 2.72 and 2 at 2.73 Å)", "O2": "1 Cu at 2.00 Å and 5 Sr at 2.41 to 2.80 Å", "O3 and O4": "1 Ru at 1.99 to 2.00 Å and 5 Sr (1 at 2.45 to 2.47 and 4 at 2.80 to 2.88 Å)", "O5": "1 Ru at 1.88 Å, 1 Cu at 2.07 Å (Ru–O–Cu 180°) and 4 Sr at 2.61 to 2.66 Å"}, "shortest_distances_of_other_pairs_Å": {"Sr–Cu": 3.22, "Sr–Ru": 3.3, "Sr–Sr": 3.52, "Ru–Ru": 3.93, "Cu–Ru": 3.95}, "lowest_mixture_of_other_formulas": [{"formula": "Sr4Ru2O9", "space_group": "P321", "share_of_atoms": 0.714, "formation_energy_eV_per_atom": -2.408, "structure_is_from": "the Materials Project"}, {"formula": "Sr2CuO3", "space_group": "Immm", "share_of_atoms": 0.286, "formation_energy_eV_per_atom": -2.375, "structure_is_from": "the Materials Project"}], "energy_above_that_mixture_meV_per_atom": -8}, "structure": {"cell": {"a": 16.726, "b": 5.575, "c": 6.817, "beta": 114.09}, "sites": [["Sr", "4i", 0.1128, 0, 0.7086], ["Sr", "4i", 0.2079, 0, 0.2879], ["Sr", "4i", 0.4522, 0, 0.7169], ["Cu", "2a", 0, 0, 0], ["Ru", "4i", 0.3329, 0, 0.0014], ["O", "4e", 0.25, 0.25, 0], ["O", "4i", 0.0536, 0, 0.3209], ["O", "4i", 0.2788, 0, 0.6808], ["O", "4i", 0.385, 0, 0.3206], ["O", "8j", 0.0879, 0.2615, -0.0006]], "relaxed_in": "r²SCAN+U (U = 3 eV on Cu)", "before_relaxation": {"source": "a guess, made by putting other elements into another crystal's structure, and relaxing or resizing it with learned potentials", "space_group": "C2/m", "cell": {"a": 16.555, "b": 5.512, "c": 6.846, "beta": 113.68}, "sites": [["Sr", "4i", 0.1114, 0, 0.7053], ["Sr", "4i", 0.208, 0, 0.2935], ["Sr", "4i", 0.4529, 0, 0.7179], ["Cu", "2a", 0, 0, 0], ["Ru", "4i", 0.329, 0, 0.0017], ["O", "4e", 0.25, 0.25, 0], ["O", "4i", 0.0517, 0, 0.3168], ["O", "4i", 0.2763, 0, 0.6776], ["O", "4i", 0.3858, 0, 0.3248], ["O", "8j", 0.0892, 0.2616, 0.0018]]}}, "notes_on_the_results": {"notes": ["The relaxed crystal is itself among the listed phases, one built by analogy with a form of Sr₆ZnRu₂O₁₂.", "Occupations of the d shells' natural orbitals, out of 1 for each spin, with U = 3 eV on Cu: Cu, majority 1.00 × 3, 0.98 × 2 and minority 1.00 × 2, 0.99, 0.98, 0.35.", "The electrons with a U may settle in several states, and this is the lowest that a search found in this cell.", "Whether the band gap is direct is left open, since the calculated cell, of 42 atoms, is nearly 6 copies of a smaller one, whose bands it folds together.", "The crystal has moments on Ru, which has no U, and in our tests on such compounds the gap in r²SCAN+U was typically a third of HSE06's."]}, "run_times": {"relaxation_and_ground_state": ["The learned potential PET-MAD, first guess at the structure, which DFT may not use (21 atoms): 13 s on 4 vCPUs (AMD EPYC).", "r²SCAN+U single point, 3 runs (21 atoms): from 23 s to 33 s (both of those: 36 k-points, spin-polarised) on 4 vCPUs (AMD EPYC), summing to 81 s.", "r²SCAN+U single point, 19 runs (spin-polarised): from 10 s (21 atoms, 80 k-points, light settings) to 37 s (42 atoms, 36 k-points, light settings) on 16 vCPUs, summing to 6.4 min.", "r²SCAN+U search for the lowest filling of the orbitals, 2 runs (9 k-points, spin-polarised, light settings): 33 s (42 atoms) and 5.2 min (21 atoms) on 4 vCPUs (AMD EPYC).", "r²SCAN+U relaxation, 3 runs (spin-polarised, 6 steps): from 27 s (21 atoms, 32 k-points) to 37 s (42 atoms, 25 k-points) on 16 vCPUs (AMD EPYC), summing to 93 s.", "r²SCAN+U single point with band energies, 2 runs (42 atoms, 100 k-points, spin-polarised): 81 s (bands at 56 k-points) and 82 s (bands at 64 k-points) on 16 vCPUs (AMD EPYC).", "Together these used 3.3 vCPU-hours."]}}